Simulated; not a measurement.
{"formula": "TlYIn2Br6", "space_group": "R3", "property": "refractive index and optical absorption", "method": {"name": "r²SCAN+rVV10 by independent particles, moved to HSE06's gap, without excitons, local fields, phonons or spin–orbit coupling", "program": "dft", "known_error": "In our tests on 54 crystals with direct gaps over 1.2 eV, it missed the refractive index measured below the gap by 3% on average, while Abbe numbers were about a quarter too high, and absorption near the edge was often only half the measured."}, "notes": ["If p, d or f levels of Tl form a band edge, spin–orbit coupling mixes them, which can brighten a weak or forbidden transition, though not one that parity forbids.", "The onsets share the error of HSE06's gap. In our tests on ten halides of Tl or Pb, HSE06 without spin–orbit coupling missed the measured gap by 0.3 eV on average, either way.", "In our tests on five halides of Tl or Pb, HSE06's gap with the coupling was 0.4 to 1.0 eV narrower than the measured one.", "Coordinates of k are in the reciprocal axes of the conventional cell.", "The remaining notes are on the crystal's structure and ground state.", "The gap of a halide in r²SCAN+rVV10 is typically 25 to 35% too narrow, by our tests.", "With spin–orbit coupling a gap in r²SCAN+rVV10 is usually too narrow, so it needn't be nearer the real one than the gap without."], "caution": "Some of these results are doubtful; see the notes after them.", "structure": {"cell": {"a": 8.284, "c": 17.679}, "sites": [["Tl", "3a", 0, 0, 0], ["Y", "3a", 0, 0, 0.4716], ["In", "3a", 0, 0, 0.2366], ["In", "3a", 0, 0, 0.7619], ["Br", "9b", 0.017, 0.4108, 0.2165], ["Br", "9b", 0.0731, 0.6662, 0.0361]], "relaxed_in": "r²SCAN+rVV10", "starting_structure": "a calculated one from the Alexandria database"}, "values": {"refractive_index_at_long_wavelengths": 2.1, "electronic_permittivity": 4.41, "refractive_index_at_589_nm": 2.21, "refractive_index_at_589_nm_by_polarisation": {"across c": 2.22, "along c": 2.17}, "birefringence_at_long_wavelengths": 0.046, "birefringence_at_589_nm": 0.047, "abbe_number": 14, "onset_of_direct_absorption_at_1_per_μm_eV": 3.65, "onset_above_band_gap_eV": 0.09, "onset_of_direct_absorption_at_10_per_μm_eV": 3.9, "direct_absorption_at_589_nm_per_μm": 0, "efficiency_of_an_ideal_solar_cell_0.5_μm_thick_by_direct_absorption_percent": 0.7}, "ground_state": {"method": "r²SCAN+rVV10", "program": "dft", "energy_above_hull_meV_per_atom": 60, "magnetic_order": "none"}, "notes_on_the_results": {"notes": ["Every transition is moved up by 0.48 eV, which makes the least direct gap 3.65 eV, as in HSE06. The band gap in HSE06 is 3.57 eV, and without phonons nothing is absorbed between the two.", "The transition across r²SCAN+rVV10's least direct gap, at a point near k = (0.32, −0.07, 1.43), is weak: its Kane energy 2|p|²/m is 0.70 eV, as a mean over polarisations (0.54 across c and 1.0 along c). The first transition at that point whose mean Kane energy is 1 eV or more lies 0.75 eV higher.", "Up to 11 eV, the mean ε₂, smoothed by 0.1 eV, has peaks of 4.7 at 4.5 eV and 7.4 at 6.2 eV.", "Spin–orbit coupling, which is left out, narrows the least direct gap by 0.20 eV, and may move the onsets by as much.", "The remaining notes are on the crystal's structure and ground state.", "The crystal's relaxation moved far from the starting structure."]}, "run_times": {"this_property": ["HSE06 single point with band energies (10 atoms, 3×3×3 k-mesh, bands at 5 k-points): 29 s on 16 vCPUs (Intel Xeon).", "r²SCAN+rVV10 single point with independent-particle optics (10 atoms, 4×4×4 k-mesh, 111 bands, k·p interpolation between the k-points): 55 s on 4 vCPUs (Intel Xeon).", "r²SCAN+rVV10 single point with independent-particle optics (10 atoms, 4×4×4 k-mesh, 1 k-point for the optics, 30 empty bands): 38 s on 4 vCPUs (Intel Xeon).", "Together these used 14 vCPU-minutes."]}}